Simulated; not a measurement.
{"formula": "AgZnInSe3", "space_group": "Cm", "property": "a calculation that gave no result", "of": {"calculation": "a switching path"}, "method": {"name": "a switching path, for the crystal as relaxed in r²SCAN+rVV10", "program": "The DFT code for the ground state"}, "notes": ["The remaining notes are on the crystal's structure and ground state.", "r²SCAN+rVV10 puts Cu's and Ag's filled d levels too high, so such a compound's gap is typically 0.6 to 1.1 eV too narrow, and can close."], "structure": {"cell": {"a": 13.861, "b": 4.132, "c": 5.985, "beta": 115.6}, "sites": [["Ag", "2a", 0, 0, 0], ["Zn", "2a", 0.3405, 0, 0.3465], ["In", "2a", 0.6696, 0, 0.6629], ["Se", "2a", 0.1792, 0, 0.9424], ["Se", "2a", 0.496, 0, 0.2661], ["Se", "2a", 0.8344, 0, 0.5642]], "relaxed_in": "r²SCAN+rVV10", "starting_structure": "a calculated one, made by putting other elements into a structure from the Materials Project or the Crystallography Open Database and relaxing it with the learned potential PET-OMat"}, "ground_state": {"method": "r²SCAN+rVV10", "program": "dft", "energy_above_hull_meV_per_atom": 18, "magnetic_order": "none"}, "notes_on_the_results": {"notes": ["The polarisation would be the change from a reference, a non-polar structure halfway to the reversed crystal, and each one that DFT was given couldn't be relaxed, or changed too far as it relaxed. The search found only far references, which take a large shear, or a shift of over 1.2 Å for some atom or 0.56 Å as a root mean square. A real crystal may well not switch by so long a route. Of three far references that were found, DFT was given only the nearest two."]}, "run_times": {"this_calculation": ["The learned potential PET-OMat, screening of polarisation-switching paths (6 atoms, 3 paths): 25 s on 4 vCPUs (AMD EPYC).", "r²SCAN+rVV10 relaxation, 5 runs (6 atoms): from 32 s (128 k-points, 20 steps) to 42 s (624 k-points, 7 steps) on 16 vCPUs (AMD EPYC), summing to 3.2 min.", "r²SCAN+rVV10 single point (6 atoms, 640 k-points): 16 s on 16 vCPUs (Intel Xeon).", "Together these used 57 vCPU-minutes."]}}